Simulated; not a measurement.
{"formula": "PaCoAu", "space_group": "Cmcm", "property": "Mössbauer parameters", "of": {"nucleus": "197Au"}, "method": {"name": "r²SCAN", "program": "dft", "known_error": "Those of linear gold(I) were 11 to 38% too small, and those of square-planar gold(III) up to 1.9 mm/s off, most of all where the measured one is near zero."}, "notes": ["Spin–orbit coupling is left out, which can move the gradients at and beside Pa and Au. In our tests it moved some heavy elements' by next to nothing, and Bi's in Bi₂Se₃ by over half.", "The line was fitted to shifts from −1.47 to +2.45 mm/s, so one outside that range may be further off.", "The remaining notes are on the crystal's structure and ground state.", "Few compounds of Pa have been made, so a missing competing phase is likelier than usual.", "r²SCAN puts the magnetic metals Cr, Fe and Co too low in energy beside many of their compounds, so one that has been made can seem unstable, most of all where that element is among its competing phases.", "DFT can miss strong correlation in the 5f bands of protactinium, so the real states at the Fermi level may be quite different."], "structure": {"cell": {"a": 3.515, "b": 16.831, "c": 3.683}, "sites": [["Pa", "4c", 0, 0.0952, 0.25], ["Co", "4c", 0, 0.4456, 0.25], ["Au", "4c", 0, 0.2895, 0.25]], "relaxed_in": "r²SCAN", "starting_structure": "a calculated one from the Alexandria database"}, "values": {"sites": {"Au": {"isomer_shift_mm_per_s": null, "quadrupole_splitting_mm_per_s": -2.17, "Vzz_1e21_V_per_m2": -20.4, "asymmetry": 0.02, "Vzz_axis": "along b (towards a neighbouring Co)"}}}, "ground_state": {"method": "r²SCAN", "program": "dft", "energy_above_hull_meV_per_atom": 32, "magnetic_order": "none"}, "notes_on_the_results": {"notes": ["The parameters are for atoms at rest. Velocities are for the γ ray of 77.3 keV. The splitting has the sign of eQVzz, for the ground level's tabulated quadrupole moment Q of +547 mb (Stone, IAEA, INDC(NDS)-0833, 2021).", "At Au the isomer shift comes out as +3.76 mm/s.", "By Löwdin's projections in the DFT code, Au's d orbitals hold 9.58 electrons, and dxy + dx²−y² − (dxz + dyz)/2 − dz² is +0.03, with z along the axis of Vzz. These counts move charge from anions to cations, so they compare only between sites with like neighbours, and to about 0.03 electron. A positive imbalance makes Vzz more positive, but uneven p orbitals, which aren't counted, often outweigh it.", "The isomer shift is against a source in Pt, from the density at the nucleus by a straight line that is fitted to the measured shifts of 12 sites. It misses those by nearly a fifth of their range, so the shift isn't given as a value."]}, "run_times": {"this_property": ["r²SCAN single point with electric field gradients (6 atoms, 3,750 k-points): 2.9 min on 4 vCPUs (Intel Xeon).", "r²SCAN single point with electric field gradients on a coarser k-mesh as a check (6 atoms, 1,800 k-points): 1.8 min on 4 vCPUs (Intel Xeon).", "r²SCAN single point (6 atoms, 800 k-points): 29 s on 4 vCPUs (AMD EPYC).", "Together these used 21 vCPU-minutes."]}}